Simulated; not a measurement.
{"fragment": "CHF2", "formula": "CHF2", "face": "Rh(100)", "about": "Part of a network of reactions for the thermal atomic layer deposition of Rh on itself. The slab was cut from the crystal at rev-vdW-DF2's lattice (a = 3.811 Å), and is 7.6 Å thick, with its lowest 60% of atoms held. In rev-vdW-DF2 its surface energy is 14% above that of the lowest face that was tried, (111). In rev-vdW-DF2's tests of this slab with Cl, CO and an adatom, a finer k-mesh than the energies' moved an energy of adsorption by up to 0.01 eV (0.6%), a wider cell (where the site was the same) by 0.007 eV (0.4%), and more held layers by 0.02 eV (1.1%), where the percentages are of those energies' mean size.", "method": "Plane-wave PAW DFT. rev-vdW-DF2 made the structures and vibrations, from starts that learned potentials proposed, and r²SCAN+rVV10, optB88-vdW and RPBE are single points on those structures. optB88-vdW is close kin to rev-vdW-DF2, so their agreement shows little, and RPBE has no dispersion, so it binds large fragments too weakly. A star marks what is adsorbed. Each fragment is alone in its cell on a clean face, where a film that grows is crowded and rough. Energies are electronic, with no zero-point energy unless they say so. The slab is Rh80, with its lowest 48 atoms held, in a cell of 1.16 nm² by 22.5 Å, with a dipole correction. Its k-mesh is 2×2 shifted for structures and 3×3 for energies, which are extrapolated from a Gaussian smearing of 0.2 eV. Each energy had a search for lower electronic states. rev-vdW-DF2's also tested for a magnet, and the other methods have spin only where it found one. Free molecules and solids were relaxed in rev-vdW-DF2 too, in cells and meshes of their own, and each method has one cutoff for them and the slab. Atoms count as bonded within 1.22 times the sum of their covalent radii plus 0.1 Å, and hollows of different stacking aren't told apart. Wavenumbers are with the slab held still, so by the reduced mass the stretch of a bond to one of its atoms is too low, by up to about half where that atom is much the lighter.", "search": "The learned potential PET-MAD relaxed 112 starts, which were made by docking it at random sites. It then tried 64 changes to the lowest. Another learned potential relaxed 144 more starts. DFT relaxed 4 of the proposed structures.", "known_errors": ["Against 9 binding energies of H, O and small molecules on Ru, Rh and Ir, derived from measurements, the mean absolute error was 0.33 eV (29% of the mean size) in rev-vdW-DF2, 0.49 (43%) in r²SCAN+rVV10, 0.33 (29%) in optB88-vdW and 0.29 (25%) in RPBE. In rev-vdW-DF2, all of them were too strong. RPBE's error is mostly that of NH₃ and two alkanes, which it binds too weakly or not at all. In rev-vdW-DF2, 7 differences between them of over 0.2 eV (0.61 on average) were 25% off, and 100% had the right sign. So rev-vdW-DF2 missed our pass mark (0.2 eV and 25%, with differences under 50% off and 85% right in sign). Trends between faces are barely tested. No measured case had a halogen, a precursor or a large ligand, or was on Mo or a compound.", "A random 75 early fragments were searched again, about three times as hard and from another seed. In rev-vdW-DF2 that found a state over 0.1 eV lower (3% of a mean formation energy) in 6 of them, by at most 0.8 eV. The larger ones among them had had about 50 to 65 starts on PET-MAD, where later ones have 112."], "first_starts_that_became_something_else_on_PET-MAD": {"CF2* + H*": 3}, "formation_energy_eV": {"reaction": "2 HF(g) + CH4(g) → CHF2* + 2.5 H2(g)", "rev-vdW-DF2": 1.69, "r²SCAN+rVV10": 1.65, "optB88-vdW": 1.59, "RPBE": 2.44, "range": "0.85 eV, 46% of their mean size (0.10 eV without RPBE)", "signs": "agree"}, "in_rev-vdW-DF2": {"bonded": "C to 1 Rh", "bonds_to_the_slab_Å": {"C2–Rh(s)": [2.03]}, "own_bonds_Å": {"F1–C2": 1.39, "C2–H3": 1.1, "C2–F4": 1.39}, "bader_charge_e": -0.24, "bader_charges_e": {"F1": -0.63, "C2": 0.95, "H3": 0.08, "F4": -0.63}, "work_function_eV": {"clean": 5.37, "with_it": 5.4}, "d_band_centre_of_the_bonded_atoms_when_clean_eV": -1.69, "largest_move_of_a_slab_atom_Å": 0.09, "wavenumbers_cm-1": "30 42 45 210 213 497 521 899 923 1157 1255 2938", "structure_Å": "F1 0.00 0.00 2.55; C2 -0.28 -1.29 2.10; H3 0.41 -1.97 2.63; F4 -1.57 -1.56 2.54; Rh(s) -0.09 -1.47 0.09"}, "run_times": ["a search for a fragment's poses with the learned potential PET-MAD (84 atoms): 429 s on 16 vCPUs (Intel Xeon).", "relaxations with a learned potential, and not DFT (84 atoms): 15 s on one shared H100.", "rev-vdW-DF2 relaxation of a slab, 5 runs (80 to 84 atoms): 66 to 356 s each on 16 vCPUs (AMD EPYC, Intel Xeon).", "rev-vdW-DF2 single point on a slab, with a search for lower electronic states, 3 runs (80 to 84 atoms): 26 to 531 s each on 16 vCPUs (AMD EPYC).", "r²SCAN+rVV10 single point on a slab, with a search for lower electronic states, 2 runs (80 to 84 atoms): 308 to 309 s each on 16 vCPUs (AMD EPYC, Intel Xeon).", "optB88-vdW single point on a slab, with a search for lower electronic states, 2 runs (80 to 84 atoms): 98 to 129 s each on 16 vCPUs (Intel Xeon).", "RPBE single point on a slab, with a search for lower electronic states, 2 runs (80 to 84 atoms): 41 to 82 s each on 16 vCPUs (Intel Xeon).", "rev-vdW-DF2 force constants of an adsorbate by finite differences in the DFT code (84 atoms): 482 s on 16 vCPUs (AMD EPYC)."]}